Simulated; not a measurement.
{"formula": "Ba4PbCl10", "space_group": "R-3m", "property": "phonon spectrum", "method": {"name": "harmonic phonons by finite displacements in r²SCAN+rVV10", "program": "The DFT code for the forces and phonopy 4.13 for the interpolation, with our own scripts for the force constants and sums", "known_error": "In our tests of r²SCAN on insulators without moments, the highest optical frequency at Γ, without any longitudinal shift, was typically 1.3% from the measured one (91 crystals) and the entropy at 298 K 1.2% (62), with nine in ten within about 6 and 4%, but one soft polar mode was 30% too low."}, "notes": ["The force constants are from frozen waves at 4 distinct wavevectors, on a superlattice that is at least 10 Å across.", "The LO–TO splitting is from Born charges and ε∞ found by perturbation theory with r²SCAN.", "The optical frequencies at Γ are without the shift of the longitudinal modes.", "The sums over the modes are given whether or not the crystal survives to each temperature, and leave out anharmonicity and thermal expansion.", "An instability between the calculated wavevectors could be missed, as could a weak one to a uniform strain.", "The Debye temperature is that of a Debye spectrum with the same mean frequency, and can lie far from the usual one, which rests on the sound waves.", "The dispersion's lines are in the reciprocal axes of the conventional cell, and run from Γ up to the wave that doubles the primitive cell. A point with * is interpolated, which is least sure for the lowest branches, and can make a real mode imaginary. At ζ = 0 the longitudinal modes have their shift for that direction.", "Wavevectors q are in the reciprocal axes of the conventional cell.", "The vibrations are calculated without spin–orbit coupling, which can shift them with such heavy atoms.", "The remaining notes are on the crystal's structure and ground state.", "Without spin–orbit coupling, the gap in r²SCAN+rVV10 of a halide of Tl or Pb is typically about 10% too narrow.", "With spin–orbit coupling a gap in r²SCAN+rVV10 is usually too narrow, so it needn't be nearer the real one than the gap without."], "structure": {"cell": {"a": 5.117, "c": 62.314}, "sites": [["Ba", "6c", 0, 0, 0.2007], ["Ba", "6c", 0, 0, 0.3978], ["Pb", "3a", 0, 0, 0], ["Cl", "6c", 0, 0, 0.0474], ["Cl", "6c", 0, 0, 0.1499], ["Cl", "6c", 0, 0, 0.2516], ["Cl", "6c", 0, 0, 0.3474], ["Cl", "6c", 0, 0, 0.4487]], "relaxed_in": "r²SCAN+rVV10", "starting_structure": "a calculated one, made by putting other elements into a structure from the Materials Project or the Crystallography Open Database and relaxing it with the learned potential PET-OMat"}, "values": {"has_imaginary_modes": false, "highest_frequency_cm-1": 210, "optical_frequencies_at_gamma_cm-1": [20, 20, 31, 31, 37, 37, 50, 50, 53, 58, 68, 68, 94, 102, 128, 140, 140, 142, 142, 146, 147, 147, 150, 150, 156, 158, 158, 160, 160, 164, 166, 168, 168, 170, 170, 172, 174, 174, 178, 185, 200, 202], "highest_longitudinal_frequency_at_gamma_cm-1": 210, "frequencies_at_zone_boundary_cm-1": {"q = (1/2, 0, 1/2)": [8, 41, 49, 52, 54, 60, 64, 66, 67, 69, 79, 87, 97, 102, 106, 110, 111, 113, 114, 120, 120, 122, 128, 129, 130, 132, 132, 145, 145, 151, 154, 154, 161, 162, 168, 171, 171, 172, 174, 174, 176, 188, 190, 196, 202], "q = (0, 1/2, 1)": [8, 41, 52, 53, 56, 57, 58, 65, 68, 70, 80, 87, 97, 104, 109, 110, 110, 113, 115, 116, 122, 122, 123, 124, 134, 136, 141, 143, 144, 144, 155, 155, 161, 165, 167, 168, 172, 173, 174, 174, 180, 181, 194, 196, 202], "q = (0, 0, 3/2)": [14, 14, 17, 17, 26, 26, 27, 30, 43, 43, 48, 48, 68, 68, 77, 83, 106, 140, 140, 143, 143, 146, 146, 146, 153, 153, 154, 154, 158, 160, 164, 164, 165, 165, 169, 170, 171, 171, 174, 174, 178, 188, 195, 207, 207]}, "dispersion_cm-1": {"(ζ, 0, 0)": {"ζ = 0": [0, 0, 0, 20, 27, 31, 31, 37, 42, 50, 50, 53, 58, 68, 89, 94, 102, 128, 140, 142, 142, 146, 147, 147, 150, 150, 156, 158, 159, 160, 160, 164, 166, 168, 168, 170, 170, 172, 174, 174, 178, 185, 200, 202, 209], "ζ = 3/4*": [14, 32, 38, 39, 46, 47, 52, 60, 60, 70, 74, 78, 85, 90, 94, 100, 101, 117, 122, 124, 128, 129, 131, 133, 134, 143, 144, 147, 153, 156, 161, 163, 164, 168, 169, 171, 172, 173, 174, 175, 187, 189, 191, 200, 204], "ζ = 3/2": [8, 41, 52, 53, 56, 57, 58, 65, 68, 70, 80, 87, 97, 104, 109, 110, 110, 113, 115, 116, 122, 122, 123, 124, 134, 136, 141, 143, 144, 144, 155, 155, 161, 165, 167, 168, 172, 173, 174, 174, 180, 181, 194, 196, 202]}, "(ζ, ζ, 0)": {"ζ = 0": [0, 0, 0, 20, 27, 31, 31, 37, 42, 50, 50, 53, 58, 68, 89, 94, 102, 128, 140, 142, 142, 146, 147, 147, 150, 150, 156, 158, 159, 160, 160, 164, 166, 168, 168, 170, 170, 172, 174, 174, 178, 185, 200, 202, 209], "ζ = 1/3*": [42, 43, 46, 63, 63, 70, 71, 78, 84, 85, 88, 90, 93, 97, 99, 101, 105, 105, 114, 114, 116, 118, 121, 125, 127, 131, 137, 141, 146, 148, 152, 156, 160, 161, 166, 171, 173, 176, 179, 179, 185, 186, 187, 187, 192], "ζ = 1/2": [8, 41, 52, 53, 56, 57, 58, 65, 68, 70, 80, 87, 97, 104, 109, 110, 110, 113, 115, 116, 122, 122, 123, 124, 134, 136, 141, 143, 144, 144, 155, 155, 161, 165, 167, 168, 172, 173, 174, 174, 180, 181, 194, 196, 202]}, "(0, 0, ζ)": {"ζ = 0": [0, 0, 0, 20, 20, 31, 31, 37, 37, 50, 50, 53, 58, 68, 68, 95, 102, 140, 140, 142, 142, 146, 147, 147, 150, 150, 156, 159, 159, 160, 160, 164, 166, 168, 168, 170, 170, 172, 174, 174, 178, 185, 200, 202, 210], "ζ = 3/4*": [8, 8, 14, 20, 20, 28, 28, 40, 40, 42, 49, 49, 68, 68, 68, 90, 105, 140, 140, 143, 143, 146, 147, 147, 151, 151, 156, 156, 157, 162, 162, 162, 167, 167, 168, 171, 171, 172, 174, 174, 178, 187, 197, 204, 209], "ζ = 3/2": [14, 14, 17, 17, 26, 26, 27, 30, 43, 43, 48, 48, 68, 68, 77, 83, 106, 140, 140, 143, 143, 146, 146, 146, 153, 153, 154, 154, 158, 160, 164, 164, 165, 165, 169, 170, 171, 171, 174, 174, 178, 188, 195, 207, 207]}}, "density_of_states": {"bin_width_cm-1": 20, "percent_of_modes": [2, 3, 10, 9, 9, 11, 14, 13, 18, 10, 2]}, "mean_frequency_cm-1": 123, "mean_frequency_by_element_cm-1": {"Ba": 87, "Pb": 49, "Cl": 144}, "debye_temperature_of_the_mean_frequency_K": 235, "widest_gap_cm-1": 0, "zero_point_energy_meV_per_atom": 22.8, "vibrational_free_energy_meV_per_atom": {"50 K": 22, "100 K": 15, "200 K": -11, "298 K": -48, "600 K": -207, "1000 K": -478}, "vibrational_entropy_J_per_K_mol_atoms": {"50 K": 6.6, "100 K": 17.0, "200 K": 31.9, "298 K": 41.4, "600 K": 58.5, "1000 K": 71.2}, "isochoric_heat_capacity_J_per_K_mol_atoms": {"50 K": 10.7, "100 K": 19.0, "200 K": 23.2, "298 K": 24.1, "600 K": 24.7, "1000 K": 24.9}, "isochoric_specific_heat_at_298_K_J_per_g_K": 0.326, "mean_on_site_force_constant_N_per_m": {"Ba": 73, "Pb": 43, "Cl": 46}, "rms_displacement_along_one_axis_at_298_K_Å": {"Ba": 0.116, "Pb": 0.229, "Cl": 0.13}, "rms_displacement_along_one_axis_at_0_K_Å": {"Ba": 0.042, "Pb": 0.051, "Cl": 0.061}, "rms_displacement_by_axis_at_298_K_Å": {"Ba": {"c": 0.12, "perpendicular to c": 0.114}, "Pb": {"c": 0.13, "perpendicular to c": 0.265}, "Cl": {"c": 0.13, "perpendicular to c": 0.129}}}, "ground_state": {"method": "r²SCAN+rVV10", "program": "dft", "energy_above_hull_meV_per_atom": 22, "magnetic_order": "none"}, "notes_on_the_results": {"notes": ["The zone's boundary is listed only where a wave doubles the cell. The softest mode there has 100% of its kinetic energy on Pb, and moves the atoms mostly perpendicular to c. Pb moves furthest.", "The spectrum has no gap wider than 6 cm⁻¹."]}, "run_times": {"this_property": ["r²SCAN+rVV10 single point, 57 runs: from 15 s (15 atoms, 128 k-points) to 1.9 min (30 atoms, 64 k-points) on 16 vCPUs (Intel Xeon), summing to 57 min.", "r²SCAN DFPT permittivity and Born charges with their ground state (15 atoms, 25 k-points, further k-points of its own for the field's response): 31 s on 16 vCPUs (Intel Xeon).", "phonopy, phonon spectrum and thermal properties from given force constants (15 atoms): 3 s on 4 vCPUs (AMD EPYC).", "phonopy, phonon density of states from given force constants (15 atoms): 2 s on 4 vCPUs (AMD EPYC).", "phonopy, phonon dispersion from given force constants (15 atoms): 1 s on 4 vCPUs (AMD EPYC).", "Together these used 15 vCPU-hours."]}}